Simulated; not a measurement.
{"formula": "Tl2UCl6", "space_group": "P2_1/c", "property": "band gap", "method": {"name": "HSE06, without phonons or spin–orbit coupling", "program": "dft", "known_error": "We have no test on such magnets, and in our tests on four magnetic dioxides of actinides HSE06 missed the measured gap by 0.3 eV on average."}, "notes": ["Spin–orbit coupling, which is left out, may narrow this gap.", "In our tests on 202 insulators with thallium, it took 0.15 eV off the gap in the median, and up to 1.0.", "Coordinates of k are in the reciprocal axes of the conventional cell.", "The remaining notes are on the crystal's structure and ground state.", "The ground state's moments on uranium are the spins alone, without the orbital moments that spin–orbit coupling brings. The real moments on uranium, and their order, may be quite different, or they may vanish.", "r²SCAN+U can choose the wrong magnetic order, or give one to a crystal that really has none."], "caution": "The crystal's structure or ground state is in some doubt; see the notes after the results.", "values": {"band_gap_eV": 3.27, "gap_type": "direct", "valence_top_at": "zone-boundary point k = (0.5, 0, 0)", "conduction_bottom_at": "zone-boundary point k = (0.5, 0, 0)", "least_direct_gap_eV": 3.27, "band_gap_with_spin_orbit_eV": null, "sizes_of_the_largest_moments_within_atomic_spheres_μB": {"U": 1.87}}, "structure": {"cell": {"a": 7.23, "b": 8.298, "c": 11.957, "beta": 123.55}, "sites": [["Tl", "4e", 0.2782, 0.0889, 0.7463], ["U", "2a", 0, 0, 0], ["Cl", "4e", 0.143, 0.0364, 0.2538], ["Cl", "4e", 0.2225, 0.7282, 0.0547], ["Cl", "4e", 0.3494, 0.16, 0.0407]], "relaxed_in": "r²SCAN+U (U = 1 eV on uranium)", "starting_structure": "a calculated one from the Alexandria database"}, "ground_state": {"method": "r²SCAN+U", "program": "dft", "energy_above_hull_meV_per_atom": 0, "band_gap_eV": 1.9, "band_gap_with_spin_orbit_eV": 1.62, "magnetic_order": "ferromagnetic", "kind_of_order_is_decided_in_this_method": false}, "notes_on_the_results": {"notes": ["Both edges belong to the majority spin.", "The conduction bands are as low at the zone-boundary point k = (0, 0.5, 0.5), to within 0.01 eV.", "HSE06 with spin–orbit coupling isn't set up here for magnets. The change that the coupling makes in r²SCAN+U would leave a gap of 3.00 eV, but what it does to this partly filled shell there needn't hold in HSE06.", "The remaining notes are on the crystal's structure and ground state.", "The magnetic order is undecided, since the lowest states are too close to rank with confidence. The spins lie 7.2 Å or more apart and hardly couple, so they would be paramagnetic at all but the lowest temperatures."]}, "run_times": {"this_property": ["HSE06 single point with band energies (18 atoms, 12 k-points, bands at 6 k-points, spin-polarised): 18 min on 16 vCPUs (Intel Xeon).", "HSE06 single point with band energies (18 atoms, 12 k-points, bands at 6 k-points, spin-polarised): 13 min on 32 vCPUs (AMD EPYC).", "PBEsol+U single point, 2 runs (18 atoms, 4 k-points, spin-polarised): 21 s to 5.8 min each on 4 vCPUs (Intel Xeon).", "PBEsol+U search for the lowest filling of the orbitals (18 atoms, 4 k-points, spin-polarised, light settings): 6.7 min on 4 vCPUs (Intel Xeon).", "Together these used 12 vCPU-hours."]}}